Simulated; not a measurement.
{"material": "amorphous SiO₂/largely crystalline HfO₂ with an oxide layer of 50% La and 50% U", "family": "dipole layers between amorphous silica and largely crystalline hafnia", "design": {"dopant": "U", "codopant": "La", "share": 50}, "added_cations_1e14_per_cm2": {"La": 3.63, "U": 3.63}, "method": "Learned potentials made this structure. NEP89 quenched the two films, and PET-MAD relaxed them, and then, with every mass set to 25 u, melted the middle of the stack at 5000 K, held it at 3200 K for 4.5 ps, cooled it to 1400 K in 9 ps and then to 100 K, and relaxed it. r²SCAN at 500 eV (PAW, Γ point, dipole correction) then relaxed it for up to 12 steps, towards 0.12 eV/Å. Atoms tagged 0 stayed where the potentials put them, and those tagged 2 moved as one body. The undoped stacks' and crystalline oxides' values were calculated beforehand in the DFT code, with the same PAW files. A threshold shift is the vacuum step of a blank, which is the same stack with a layer of HfO₂, less this stack's.", "check_against_measurements": "This method missed its check: for six elements, differences between mean shifts were 0.32 V off, where 0.25 was allowed and predicting no change gives 0.44. That supports a large change's direction, and not its size. The other quantities are unchecked. No measured shift was compared for U.", "limits": "There is no silicon channel, gate metal or fixed charge, and the layer was put at the interface by hand. The potentials have no explicit long-range electrostatics. PET-MAD's energies favour large dipoles more than r²SCAN's do, so it probably exaggerates differences between layers. The slab's free faces can set its gap. The melt's height is fixed by an assumed volume for each oxide, which the added thickness mostly repeats.", "note": "This is one small glass. Its step scatters from glass to glass by 0.6 to 1.2 V, depending on the layer, so only the mean of many is a prediction. A state's shares are as the DFT code divides it among the atoms, and another division would give other shares.", "zero_of_the_shifts": "The blank only adds HfO₂ to HfO₂, which should shift nothing, yet its vacuum step lies 0.26 ± 0.05 V from that of the stack with no layer, for an unknown cause. So the zero of these shifts is unsure by about that much, and those from the blank were mostly more negative than the measured ones.", "threshold_shift_of_all_cells_V": {"mean": -0.339, "standard_error": 0.064, "cells": 125, "mean_from_the_stack_with_no_layer": -0.081}, "r2SCAN": {"vacuum_step_hafnia_less_silica_eV": -1.801, "slab_gap_eV": 1.39, "highest_filled_state_shares": {"O": 0.94, "Si": 0.04, "Hf": 0.0, "La": 0.02, "U": 0.0}, "lowest_empty_state_shares": {"O": 0.12, "Si": 0.0, "Hf": 0.01, "La": 0.0, "U": 0.87}, "threshold_shift_V": 0.161, "largest_force_left_eV_per_angstrom": 0.082, "dopants": {"La": {"effective_coordination_number": 5.22, "oxygen_bond_angstrom": 2.387, "share_of_its_oxygens_on_Si": 0.42, "share_of_its_oxygens_on_Hf": 0.47}, "U": {"effective_coordination_number": 4.92, "oxygen_bond_angstrom": 2.037, "share_of_its_oxygens_on_Si": 0.1, "share_of_its_oxygens_on_Hf": 0.7}}, "Si_O_Si_bridges": 43, "oxygens_on_one_Si": 10, "O_O_bonds": 0}, "HSE06_on_that_structure": {"vacuum_step_hafnia_less_silica_eV": -1.917, "slab_gap_eV": 2.735}, "structure_from_the_learned_potentials": {"cell_angstrom": [10.5, 10.5, 30.0], "elements": "O O Si O Si O Si O O O O Si O Si O O Si O O O O O O Si O O O O Si O O O Si Si Si O O Si O O Si O Si O O Si Si O O Si O Si Si O Si Si O O O O O O O O O O O Si O O Si Si O O Hf Hf O O O Hf Hf O O O O Hf Hf O Hf O Hf Hf O O O O O O O Hf Hf O O O O O O O O O Hf Hf O O O Hf Hf O O Hf O Hf O O O O Hf O Hf Hf O Hf Hf O O O O O Hf O Hf O O O O O O O La La O O U O O O O O O U O O O O O La La U U O", "tags": "00001100111011010101000000110000100001011011001110101111010001100100101011122122111212212221211121221111211112211212122221222111222112221212122111111111111111111111111111", "positions_angstrom": [[2.664, 7.051, 7.437], [5.564, 3.476, 7.908], [6.219, 0.589, 6.938], [2.446, 10.055, 8.848], [4.163, 3.769, 11.834], [7.681, 9.885, 9.888], [6.163, 3.412, 6.408], [1.375, 8.033, 5.404], [6.55, 6.191, 14.803], [6.697, 6.063, 10.02], [0.268, 7.208, 12.718], [8.824, 4.387, 7.226], [7.402, 5.147, 12.501], [6.134, 1.522, 12.094], [7.292, 1.156, 8.05], [1.198, 5.492, 11.049], [5.41, 6.345, 5.914], [4.073, 7.251, 9.702], [6.736, 7.254, 5.605], [10.304, 9.83, 9.938], [0.376, 8.959, 7.656], [8.032, 5.595, 7.906], [9.531, 3.603, 8.466], [0.558, 3.048, 8.488], [3.46, 4.846, 8.487], [6.916, 9.828, 6.204], [10.182, 5.105, 19.23], [6.276, 1.535, 10.456], [0.179, 8.973, 6.057], [4.008, 6.889, 5.22], [3.392, 2.081, 8.508], [5.607, 4.732, 5.59], [1.137, 3.91, 11.346], [7.649, 8.38, 6.396], [3.836, 6.4, 8.364], [9.908, 4.815, 6.085], [5.872, 1.86, 5.941], [10.341, 0.241, 14.152], [5.21, 6.528, 7.513], [1.362, 7.904, 10.094], [9.156, 2.113, 11.933], [7.77, 8.082, 8.006], [6.281, 5.941, 11.621], [8.873, 7.445, 10.062], [9.162, 8.438, 5.758], [3.307, 0.58, 7.886], [7.793, 6.774, 9.01], [9.905, 0.988, 12.783], [10.198, 3.411, 12.002], [0.934, 4.253, 5.98], [2.561, 3.622, 12.154], [4.21, 3.451, 8.772], [7.56, 0.978, 9.645], [5.614, 0.084, 12.492], [1.045, 9.169, 9.118], [8.96, 9.066, 10.493], [0.987, 2.714, 5.358], [4.472, 3.395, 10.327], [1.383, 4.032, 7.509], [1.86, 5.415, 5.346], [4.829, 0.07, 7.634], [1.193, 3.058, 9.957], [8.847, 1.72, 10.368], [2.594, 0.757, 6.431], [7.766, 3.491, 6.426], [7.62, 2.216, 12.607], [0.278, 0.039, 5.551], [2.464, 6.873, 5.817], [8.802, 9.103, 12.057], [0.528, 1.597, 7.74], [1.37, 7.058, 11.522], [1.073, 1.298, 6.21], [10.106, 8.451, 19.045], [2.344, 5.083, 19.045], [8.745, 5.427, 20.677], [2.541, 8.699, 24.359], [1.071, 8.702, 22.966], [7.502, 1.57, 19.054], [9.042, 8.71, 22.758], [2.543, 1.697, 24.358], [8.827, 8.728, 20.641], [10.14, 10.481, 20.975], [4.989, 8.867, 19.252], [1.396, 10.45, 24.78], [7.643, 10.452, 21.021], [2.542, 5.195, 24.356], [10.459, 3.448, 23.243], [2.455, 3.464, 20.995], [7.796, 5.2, 24.343], [3.84, 6.948, 24.729], [5.205, 6.949, 23.253], [3.545, 1.699, 20.611], [3.839, 10.448, 24.734], [10.164, 6.953, 21.106], [9.363, 9.483, 14.615], [7.67, 3.793, 17.616], [9.042, 1.699, 22.761], [9.058, 0.197, 17.494], [1.074, 5.198, 22.96], [5.203, 10.449, 23.256], [3.743, 5.124, 20.642], [10.105, 1.986, 19.012], [4.943, 0.0, 21.168], [7.576, 7.044, 20.956], [3.788, 8.703, 22.773], [7.72, 3.626, 20.607], [7.05, 8.976, 16.157], [5.318, 5.1, 19.286], [4.985, 3.379, 21.082], [6.318, 8.7, 22.96], [5.206, 3.448, 23.253], [1.032, 3.443, 19.53], [10.244, 3.359, 21.152], [6.32, 1.697, 22.966], [2.36, 8.461, 18.863], [10.461, 6.949, 23.242], [3.547, 8.73, 20.637], [9.093, 6.952, 24.711], [6.65, 10.447, 24.778], [7.795, 8.7, 24.345], [9.046, 5.201, 22.758], [6.156, 7.096, 19.274], [1.395, 3.449, 24.78], [9.091, 10.452, 24.721], [3.792, 1.696, 22.772], [2.473, 10.435, 20.646], [5.592, 7.64, 15.75], [4.826, 5.251, 12.0], [7.797, 1.698, 24.349], [10.457, 10.452, 23.246], [3.84, 3.445, 24.729], [6.256, 10.468, 19.594], [8.891, 1.69, 20.634], [6.32, 5.2, 22.959], [6.65, 3.453, 24.774], [1.398, 6.946, 24.774], [4.886, 6.948, 21.033], [9.09, 3.451, 24.714], [9.179, 5.387, 17.26], [3.792, 5.195, 22.773], [6.27, 3.298, 19.28], [1.074, 1.7, 22.964], [6.652, 6.951, 24.773], [7.966, 6.129, 18.67], [8.635, 4.426, 15.174], [0.532, 6.441, 17.309], [5.154, 3.865, 15.083], [10.334, 3.654, 17.097], [0.999, 10.497, 18.76], [1.764, 8.128, 14.603], [1.329, 10.177, 13.998], [7.423, 2.071, 15.55], [9.008, 8.884, 16.726], [5.302, 6.937, 17.476], [2.701, 7.575, 12.306], [0.464, 9.062, 16.671], [7.489, 8.841, 18.995], [8.947, 6.99, 15.957], [10.203, 1.364, 15.369], [1.14, 6.857, 19.144], [2.369, 6.91, 20.828], [5.009, 1.658, 19.14], [6.248, 7.467, 12.17], [3.942, 8.189, 14.942], [2.266, 1.954, 18.971], [8.526, 7.384, 13.334], [4.495, 8.726, 11.412], [8.931, 2.262, 16.76], [6.839, 4.104, 14.531], [5.121, 2.716, 12.651]]}, "structure_after_r2SCAN": {"cell_angstrom": [10.5, 10.5, 30.0], "elements": "O O Si O Si O Si O O O O Si O Si O O Si O O O O O O Si O O O O Si O O O Si Si Si O O Si O O Si O Si O O Si Si O O Si O Si Si O Si Si O O O O O O O O O O O Si O O Si Si O O Hf Hf O O O Hf Hf O O O O Hf Hf O Hf O Hf Hf O O O O O O O Hf Hf O O O O O O O O O Hf Hf O O O Hf Hf O O Hf O Hf O O O O Hf O Hf Hf O Hf Hf O O O O O Hf O Hf O O O O O O O La La O O U O O O O O O U O O O O O La La U U O", "tags": "00001100111011010101000000110000100001011011001110101111010001100100101011122122111212212221211121221111211112211212122221222111222112221212122111111111111111111111111111", "positions_angstrom": [[2.664, 7.051, 7.437], [5.564, 3.476, 7.908], [6.219, 0.589, 6.938], [2.446, 10.055, 8.848], [4.217, 3.732, 11.836], [7.727, 9.898, 9.875], [6.163, 3.412, 6.408], [1.375, 8.033, 5.404], [6.831, 6.16, 14.779], [6.687, 6.094, 10.009], [0.456, 7.206, 12.589], [8.824, 4.387, 7.226], [7.427, 5.08, 12.398], [6.246, 1.534, 12.114], [7.292, 1.156, 8.05], [1.367, 5.452, 10.952], [5.41, 6.345, 5.914], [4.1, 7.256, 9.692], [6.736, 7.254, 5.605], [10.358, 9.805, 9.969], [0.376, 8.959, 7.656], [8.032, 5.595, 7.906], [9.531, 3.603, 8.466], [0.558, 3.048, 8.488], [3.46, 4.846, 8.487], [6.916, 9.828, 6.204], [10.568, 5.321, 18.856], [6.333, 1.538, 10.475], [0.179, 8.973, 6.057], [4.008, 6.889, 5.22], [3.392, 2.081, 8.508], [5.607, 4.732, 5.59], [1.222, 3.89, 11.309], [7.649, 8.38, 6.396], [3.836, 6.4, 8.364], [9.908, 4.815, 6.085], [5.872, 1.86, 5.941], [10.679, 0.377, 13.935], [5.21, 6.528, 7.513], [1.393, 7.842, 9.975], [9.252, 2.161, 11.842], [7.77, 8.082, 8.006], [6.273, 5.916, 11.597], [8.879, 7.439, 10.071], [9.162, 8.438, 5.758], [3.307, 0.58, 7.886], [7.796, 6.776, 8.999], [10.119, 1.04, 12.577], [10.24, 3.498, 11.942], [0.934, 4.253, 5.98], [2.613, 3.563, 12.161], [4.21, 3.451, 8.772], [7.597, 0.992, 9.629], [5.767, 0.098, 12.548], [1.068, 9.161, 9.095], [8.992, 9.07, 10.487], [0.987, 2.714, 5.358], [4.506, 3.377, 10.323], [1.383, 4.032, 7.509], [1.86, 5.415, 5.346], [4.829, 0.07, 7.634], [1.227, 3.013, 9.944], [8.894, 1.75, 10.301], [2.594, 0.757, 6.431], [7.766, 3.491, 6.426], [7.748, 2.222, 12.59], [0.278, 0.039, 5.551], [2.464, 6.873, 5.817], [8.818, 9.097, 12.05], [0.528, 1.597, 7.74], [1.532, 7.022, 11.378], [1.073, 1.298, 6.21], [10.536, 8.694, 18.721], [2.76, 5.342, 18.682], [9.139, 5.678, 20.307], [2.979, 8.95, 23.969], [1.509, 8.953, 22.576], [7.952, 1.842, 18.634], [9.48, 8.961, 22.369], [2.981, 1.948, 23.969], [9.23, 8.997, 20.273], [10.565, 10.738, 20.576], [5.406, 9.151, 18.869], [1.834, 10.702, 24.39], [8.061, 10.731, 20.625], [2.98, 5.446, 23.967], [10.897, 3.7, 22.854], [2.887, 3.719, 20.61], [8.234, 5.452, 23.953], [4.278, 7.199, 24.339], [5.643, 7.201, 22.864], [3.975, 1.951, 20.224], [4.277, 10.699, 24.344], [10.596, 7.178, 20.715], [9.655, 9.68, 14.451], [7.991, 4.06, 17.178], [9.48, 1.951, 22.371], [9.471, 0.321, 17.234], [1.512, 5.449, 22.57], [5.641, 10.7, 22.866], [4.178, 5.371, 20.258], [10.531, 2.221, 18.612], [5.376, 0.265, 20.777], [7.993, 7.29, 20.565], [4.226, 8.954, 22.383], [8.152, 3.876, 20.194], [7.44, 9.009, 15.833], [5.759, 5.359, 18.903], [5.418, 3.632, 20.686], [6.756, 8.952, 22.57], [5.644, 3.7, 22.863], [1.473, 3.689, 19.141], [10.689, 3.568, 20.758], [6.758, 1.949, 22.577], [2.763, 8.677, 18.508], [10.899, 7.201, 22.852], [3.974, 8.986, 20.257], [9.531, 7.204, 24.322], [7.087, 10.698, 24.388], [8.233, 8.952, 23.955], [9.484, 5.453, 22.368], [6.553, 7.363, 18.863], [1.833, 3.701, 24.39], [9.529, 10.703, 24.332], [4.23, 1.947, 22.383], [2.907, 10.686, 20.259], [5.88, 7.79, 15.386], [4.832, 5.232, 12.01], [8.235, 1.95, 23.959], [10.895, 10.703, 22.856], [4.278, 3.696, 24.339], [6.674, 10.734, 19.196], [9.328, 1.939, 20.262], [6.758, 5.452, 22.569], [7.088, 3.704, 24.384], [1.836, 7.198, 24.385], [5.31, 7.208, 20.63], [9.528, 3.702, 24.324], [9.558, 5.568, 16.852], [4.23, 5.447, 22.383], [6.686, 3.56, 18.874], [1.512, 1.952, 22.574], [7.089, 7.202, 24.383], [8.385, 6.432, 18.22], [8.95, 4.474, 14.794], [0.924, 6.696, 16.983], [5.465, 3.829, 15.149], [10.71, 3.859, 16.725], [1.44, 10.717, 18.357], [1.993, 8.137, 14.381], [1.624, 10.24, 13.729], [7.82, 2.06, 15.451], [9.383, 8.988, 16.423], [5.558, 7.231, 17.148], [2.851, 7.552, 12.162], [0.829, 9.263, 16.358], [7.899, 9.09, 18.634], [9.431, 7.097, 15.498], [10.617, 1.548, 15.118], [1.516, 7.088, 18.838], [2.792, 7.153, 20.479], [5.442, 1.918, 18.745], [6.291, 7.414, 12.222], [4.22, 8.285, 14.56], [2.693, 2.202, 18.588], [8.726, 7.208, 13.11], [4.643, 8.775, 11.391], [9.342, 2.363, 16.576], [7.096, 4.095, 14.476], [5.216, 2.721, 12.656]]}, "run_times": ["melt and quench of 2 cells with the learned potential PET-MAD, 64 runs (170 atoms): 2,102 to 7,234 s each on 4 vCPUs (AMD EPYC, Intel Xeon).", "r²SCAN relaxation, 128 runs (170 atoms): 391 to 4,549 s each on 16 vCPUs (AMD EPYC, Intel Xeon).", "HSE06 single point, 4 runs (170 atoms): 601 to 2,364 s each on 16 vCPUs (AMD EPYC, Intel Xeon)."]}